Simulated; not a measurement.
{"formula": "Tl2AgNpBr8", "space_group": "P2/m", "property": "electric field gradients and quadrupole couplings", "method": {"name": "r²SCAN+U (U = 1 eV on Np)", "program": "dft", "known_error": "In our tests on 74 crystals, none a known magnet or with a U, 83 quadrupole couplings lay typically 10% from the measured ones, but small ones can be far off, and in four salts with nearly degenerate d orbitals Fe's Mössbauer splittings were mostly 1.6 to 3 times too large."}, "notes": ["The gradients are for atoms at rest. Vzz is the tensor's principal value of largest size. A coupling is the size of eQVzz/h, for the isotope's tabulated quadrupole moment Q (Stone, IAEA, INDC(NDS)-0833, 2021). A site's number counts its element's sites in the structure's order.", "Spin–orbit coupling is left out, which can move the gradients at and beside Tl and Np. In our tests it moved some heavy elements' by next to nothing, and Bi's in Bi₂Se₃ by over half.", "We haven't compared a gradient at Tl with measurement, so the known error doesn't cover it.", "The gradients are those of the magnetic state, whose order, uneven filling of the orbitals or slight distortion can give a site a gradient or an asymmetry that the structure's symmetry forbids. Where it makes a site's atoms differ, the largest is given. An NQR line leaves out the hyperfine field of that order, which would split it.", "The remaining notes are on the crystal's structure and ground state.", "The ground state's moments on neptunium are the spins alone, without the orbital moments that spin–orbit coupling brings. The real moments on neptunium, and their order, may be quite different, or they may vanish.", "r²SCAN+U can choose the wrong magnetic order, or give one to a crystal that really has none."], "caution": "Some of these results are doubtful; see the notes after them.", "values": {"sites": {"Tl": {"Vzz_1e21_V_per_m2": -8.62, "asymmetry": 0.7}, "Ag": {"Vzz_1e21_V_per_m2": -1.52, "asymmetry": 0.01}, "Np": {"Vzz_1e21_V_per_m2": null}, "Br1": {"Vzz_1e21_V_per_m2": 38.6, "asymmetry": 0.24, "Vzz_axis": "towards a neighbouring Ag", "isotope": "79Br", "quadrupole_coupling_size_MHz": 288, "highest_NQR_line_MHz": 145}, "Br2": {"Vzz_1e21_V_per_m2": 14.0, "asymmetry": 0.61, "Vzz_axis": "towards a neighbouring Np", "isotope": "79Br", "quadrupole_coupling_size_MHz": 104, "highest_NQR_line_MHz": 55.3}, "Br3": {"Vzz_1e21_V_per_m2": -15.4, "asymmetry": 0.3, "Vzz_axis": "at 85° to its shortest bond (to Np)", "isotope": "79Br", "quadrupole_coupling_size_MHz": 115, "highest_NQR_line_MHz": 58.2}}}, "structure": {"cell": {"a": 6.866, "b": 8.51, "c": 7.317, "beta": 92.09}, "sites": [["Tl", "2i", 0, 0.2301, 0], ["Ag", "1g", 0.5, 0, 0.5], ["Np", "1h", 0.5, 0.5, 0.5], ["Br", "2m", 0.2865, 0, 0.2027], ["Br", "2n", 0.2814, 0.5, 0.1744], ["Br", "4o", 0.2638, 0.2637, 0.637]], "relaxed_in": "r²SCAN+U (U = 1 eV on Np)", "starting_structure": "a calculated one from the Alexandria database"}, "ground_state": {"method": "r²SCAN+U", "program": "dft", "energy_above_hull_meV_per_atom": 81, "magnetic_order": "ferromagnetic", "kind_of_order_is_decided_in_this_method": false}, "notes_on_the_results": {"notes": ["In 10²¹ V/m², Vzz comes out as +2.44 (asymmetry 0.78) at Np. That isn't given as a value, since the f shell may be partly filled, and this calculation can't be relied on for which of its orbitals are filled.", "By Löwdin's projections, Br1's p orbital along the axis of Vzz holds 1.60 electrons, and the two across it 1.90 each on average; Br2's p orbital along the axis of Vzz holds 1.65 electrons, and the two across it 1.81 each on average; Br3's p orbital along the axis of Vzz holds 1.86 electrons, and the two across it 1.73 each on average. These counts move charge from anions to cations, so they compare only between sites with like neighbours, and to about 0.03 electron. In our tests such counts followed large changes of a gradient, but not always those of about 10%.", "At Tl and Ag, a coarser mesh of k-points may change the gradient by up to a quarter, or by 0.04 × 10²¹ V/m² where it is small.", "The remaining notes are on the crystal's structure and ground state.", "The magnetic order is undecided, since the lowest states are too close to rank with confidence.", "The electrons with a U may settle in several states, and this is the lowest that a search found in this cell.", "The ground state's Fermi level lies about 0.5 eV below a gap of about 0.7 eV, with 1 hole between them for every 12 atoms.", "The crystal comes out as a metal with its U, which suits insulators: a U favours moments, and an order of charges or orbitals that would open a gap can be missed."]}, "run_times": {"this_property": ["r²SCAN+U single point with electric field gradients, 2 runs (12 atoms, spin-polarised): 3.0 min (200 k-points) and 3.7 min (450 k-points) on 16 vCPUs (Intel Xeon).", "r²SCAN+U single point (12 atoms, 216 k-points, spin-polarised): 2.2 min on 16 vCPUs (Intel Xeon).", "Together these used 2.4 vCPU-hours."]}}